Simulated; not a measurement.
{"formula": "Ru6ZnSi5", "space_group": "Immm", "property": "band gap", "method": {"name": "HSE06, without phonons or spin–orbit coupling", "program": "dft", "known_error": "In our tests HSE06 closed several narrow gaps, of up to 0.3 eV, and an optical one of 0.75 eV. A zero can also be false where the real crystal has a lower symmetry."}, "values": {"band_gap_eV": 0.0}, "structure": {"cell": {"a": 4.122, "b": 5.851, "c": 12.377}, "sites": [["Ru", "4g", 0, 0.2594, 0], ["Ru", "8l", 0, 0.2446, 0.3294], ["Zn", "2b", 0, 0.5, 0.5], ["Si", "2c", 0.5, 0.5, 0], ["Si", "4i", 0, 0, 0.1636], ["Si", "4j", 0.5, 0, 0.3326]], "relaxed_in": "r²SCAN", "starting_structure": "a guess, made by putting other elements into another crystal's structure, and relaxing or resizing it with learned potentials"}, "ground_state": {"method": "r²SCAN", "program": "dft", "energy_above_hull_meV_per_atom": 0, "band_gap_eV": 0.0, "magnetic_order": "none"}, "run_times": {"this_property": ["HSE06 single point with band energies (12 atoms, 135 k-points, bands at 13 k-points): 4.0 min on 16 vCPUs (AMD EPYC)."]}}